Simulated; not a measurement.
{"formula": "Sr2YTaO6", "space_group": "I4/m", "property": "effective masses", "method": {"name": "r²SCAN without spin–orbit coupling or phonons, as the bare bands' conductivity masses, averaged over each edge's carriers at 300 K", "program": "The DFT code and BoltzTraP2 26.3.1", "known_error": "We have no test on bands as narrow as its holes', whose masses depend strongly on the functional, and whose real carriers often hop as small polarons, while in our tests the electrons' masses of 12 semiconductors were 8% off HSE06's."}, "notes": ["A carrier's mass is the harmonic mean over directions.", "The distance to the next band is the least at one k-point, among the states within 0.1 eV of the edge.", "Spin–orbit coupling on its heavy atoms can change the masses markedly.", "Coordinates of k are in the reciprocal axes of the conventional cell.", "The remaining notes are on the crystal's structure and ground state.", "A real form can lie above another if it is made at high pressure or temperature. DFT can also misrank two forms, as r²SCAN puts rutile above anatase, and hcp Co above bcc.", "In a wide-gap oxide of Ti, V, Nb, Ta, Mo or W, the gap in r²SCAN is typically 0 to 15% below the measured edge of absorption, by our tests."], "caution": "Some of these results are doubtful; see the notes after them.", "values": {"electron_mass_mₑ": 0.86, "electron_masses_by_direction_mₑ": {"in the ab plane": 1.2, "along c": 0.56}, "electron_density_of_states_mass_mₑ": 2.9, "effective_density_of_conduction_states_at_300_K_per_cm3": 1.3e+20, "conduction_bottom_at": "Γ", "distance_to_the_next_conduction_band_eV": 0.0, "hole_mass_mₑ": 3.4, "hole_masses_by_direction_mₑ": {"in the ab plane": 2.6, "along c": 7.4}, "hole_density_of_states_mass_mₑ": 19, "effective_density_of_valence_states_at_300_K_per_cm3": 2.1e+21, "valence_top_at": "near k = (0.08, 0.39, 0.26)", "distance_to_the_next_valence_band_eV": 0.0}, "structure": {"cell": {"a": 5.795, "c": 8.411}, "sites": [["Sr", "4d", 0, 0.5, 0.25], ["Y", "2a", 0, 0, 0], ["Ta", "2b", 0, 0, 0.5], ["O", "4e", 0, 0, 0.2633], ["O", "8h", 0.2029, 0.3278, 0]], "relaxed_in": "r²SCAN", "starting_structure": "a calculated one from the Materials Project"}, "ground_state": {"method": "r²SCAN", "program": "dft", "energy_above_hull_meV_per_atom": 16, "magnetic_order": "none"}, "notes_on_the_results": {"notes": ["Two bands meet at the conduction bottom.", "The valence band comes within 0.02 eV of its top at the zone-boundary point k = (0.5, 0, 0.5) too.", "HSE06 puts the valence top at zone-boundary point k = (0.5, 0.5, 0), so the holes' masses may differ from these.", "The remaining notes are on the crystal's structure and ground state.", "The crystal lies 16 meV per atom above another structure of this formula, a measured one (COD 2100266) in space group P2_1/c."]}, "run_times": {"this_property": ["r²SCAN single point with band energies, 3 runs (10 atoms, 4×4×4 k-mesh): from 4 s (bands at 1 k-point) to 14 s (bands at 143 k-points) on 4 vCPUs (AMD EPYC), summing to 28 s.", "r²SCAN single point with band energies, 4 runs (10 atoms, 4×4×4 k-mesh): from 6 s (bands at 259 k-points) to 13 s (bands at 320 k-points) on 16 vCPUs (AMD EPYC), summing to 36 s.", "BoltzTraP2, band interpolation and Boltzmann transport (10 atoms, 9 bands, 711 irreducible k-points): 47 s on 4 vCPUs (AMD EPYC).", "Together these used 15 vCPU-minutes."]}}